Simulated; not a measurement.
{"formula": "Ca2AgSi3", "space_group": "Fmmm", "property": "plasma frequency and Fermi velocity", "method": {"name": "r²SCAN", "program": "The DFT code and BoltzTraP2 26.3.1", "known_error": "In our tests on 28 metals, its plasma frequencies missed the measured ones by 13% in the median and were mostly too high, most of all in the magnets Fe and FeSn, at 1.7 and 2.6 times the measured."}, "notes": ["BoltzTraP2 interpolated the bands from 152 irreducible k-points. The sums over the Fermi surface are at 300 K, without spin–orbit coupling. The plasma frequency is Drude's, unscreened. All electrons are taken to have one mean free path λ, which isn't calculated. Correlations that make electrons heavier are left out."], "structure": {"cell": {"a": 8.295, "b": 8.657, "c": 14.352}, "sites": [["Ca", "8f", 0.25, 0.25, 0.25], ["Ca", "8h", 0, 0.2473, 0], ["Ag", "8i", 0, 0, 0.3334], ["Si", "8i", 0, 0, 0.162], ["Si", "16n", 0.244, 0, 0.0809]], "relaxed_in": "r²SCAN", "starting_structure": "a measured one from the Crystallography Open Database"}, "values": {"plasma_frequency_eV": 1.92, "rms_fermi_velocity_1e5_m_per_s": 4.91, "resistivity_times_mean_free_path_1e-16_ohm_m2": 67.0, "lowest_plasma_frequency_eV": 1.59, "highest_plasma_frequency_eV": 2.36, "resistivity_times_mean_free_path_along_best_axis_1e-16_ohm_m2": 46.6, "resistivity_times_mean_free_path_along_worst_axis_1e-16_ohm_m2": 104}, "ground_state": {"method": "r²SCAN", "program": "dft", "energy_above_hull_meV_per_atom": 0, "magnetic_order": "none"}, "notes_on_the_results": {"notes": ["The plasma frequency is 2.36 eV along a, 1.74 along c and 1.59 along b, with a root mean square of 1.92.", "The resistivity times λ is 46.6 × 10⁻¹⁶ Ω m² along a, 73.2 along c and 104 along b, with a harmonic mean of 67.0."]}, "run_times": {"this_property": ["r²SCAN single point with band energies, 3 runs (12 atoms, 192 k-points): from 4 s (bands at 62 k-points) to 10 s (bands at 320 k-points) on 16 vCPUs (AMD EPYC), summing to 21 s.", "BoltzTraP2, band interpolation and Boltzmann transport, 2 runs (12 atoms, 5 bands): 2 s (62 irreducible k-points) and 2 s (152 irreducible k-points) on 4 vCPUs (Intel Xeon).", "Together these used 5.9 vCPU-minutes."]}}